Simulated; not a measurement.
{"formula": "CuP4N7", "space_group": "Pmn2_1", "property": "Seebeck coefficient against doping and temperature", "of": {"carriers": "holes"}, "method": {"name": "Boltzmann equation at a constant relaxation time, on r²SCAN's bands with spin–orbit coupling", "program": "The DFT code and BoltzTraP2 26.3.1", "known_error": "In our only tests with gaps over 1 eV in r²SCAN, on three oxides and TiCoSb, whose gaps reach 2.2 eV, it fell short of all 14 measured coefficients, typically by a third. Our checks add no k-points between the lines that a note describes, so a value can occasionally be off by several times what they show, above all where many bands cross near an edge, as in a supercell."}, "notes": ["Each mass is that of one parabolic band with as many holes and the same conductivity or Seebeck coefficient.", "While one sign of carrier conducts, the coefficient depends on how the relaxation time changes with energy, and not on its length. The second set of values has scattering in proportion to the density of states, which in doped crystals missed measurements by more, nearly always falling short, and sometimes had the wrong sign.", "Doping only moves the Fermi level in the static crystal's bands, which is crude at 10²¹ per cm³. Phonon drag and polarons are left out, and whether the crystal can be so doped or so heated isn't calculated.", "The remaining notes are on the crystal's structure and ground state.", "The gap in r²SCAN is typically 20 to 30% too narrow, by our tests."], "caution": "Some of these results are doubtful; see the notes after them.", "values": {"net_doping_per_cm3": [1e+18, 1e+19, 1e+20, 1e+21], "seebeck_coefficient_microvolt_per_K": {"300 K": [742, 544, 345, 146], "600 K": [780, 582, 383, 180], "900 K": [799, 601, 402, 200]}, "seebeck_coefficient_with_scattering_by_density_of_states_microvolt_per_K": {"300 K": [744, 545, 348, 154], "600 K": [778, 580, 381, 176], "900 K": [791, 592, 394, 189]}, "seebeck_coefficient_by_axis_microvolt_per_K": {"a": {"300 K": [692, 493, 295, 108], "600 K": [804, 605, 408, 227], "900 K": [851, 652, 454, 260]}, "b": {"300 K": [744, 546, 347, 147], "600 K": [780, 581, 382, 179], "900 K": [797, 598, 399, 196]}, "c": {"300 K": [697, 499, 302, 117], "600 K": [824, 626, 429, 248], "900 K": [874, 676, 478, 283]}}, "conductivity_over_relaxation_time_1e18_per_ohm_m_s": {"300 K": [0.009, 0.09, 0.9, 8.7], "600 K": [0.0075, 0.075, 0.75, 7.0], "900 K": [0.0058, 0.058, 0.58, 5.4]}, "conductivity_over_relaxation_time_by_axis_1e18_per_ohm_m_s": {"a": {"300 K": [0.0009, 0.0089, 0.086, 0.62], "600 K": [0.00064, 0.0064, 0.064, 0.59], "900 K": [0.0006, 0.006, 0.06, 0.59]}, "b": {"300 K": [0.026, 0.26, 2.6, 25], "600 K": [0.022, 0.22, 2.2, 20], "900 K": [0.017, 0.17, 1.7, 15]}, "c": {"300 K": [0.00015, 0.0015, 0.014, 0.11], "600 K": [0.00012, 0.0012, 0.012, 0.11], "900 K": [0.00012, 0.0012, 0.012, 0.12]}}, "fermi_level_below_the_valence_band_top_eV": {"300 K": [-0.17, -0.11, -0.05, 0.03], "600 K": [-0.38, -0.26, -0.14, -0.01], "900 K": [-0.61, -0.43, -0.25, -0.06]}, "conductivity_mass_in_electron_masses": {"300 K": [3.1, 3.1, 3.1, 3.3], "600 K": [3.8, 3.8, 3.8, 4.0], "900 K": [4.8, 4.8, 4.9, 5.2]}, "seebeck_mass_in_electron_masses": {"300 K": [6.9, 6.9, 6.8, 5.9], "600 K": [4.6, 4.6, 4.6, 4.0], "900 K": [3.6, 3.5, 3.5, 3.2]}, "highest_power_factor_over_relaxation_time_1e10_W_per_m_K2_s": {"300 K": 19, "600 K": 23, "900 K": 21}, "doping_at_that_power_factor_per_cm3": {"300 K": 7e+20, "600 K": 9e+20, "900 K": 1e+21}, "seebeck_coefficient_at_that_power_factor_microvolt_per_K": {"300 K": 180, "600 K": 194, "900 K": 200}, "gap_of_these_bands_eV": 3.17}, "structure": {"cell": {"a": 12.076, "b": 4.962, "c": 4.647}, "sites": [["Cu", "2a", 0, 0.1624, 0], ["P", "4b", 0.1197, 0.6686, 0.0815], ["P", "4b", 0.2491, 0.8242, 0.553], ["N", "2a", 0, 0.7665, 0.9732], ["N", "4b", 0.1384, 0.7311, 0.4125], ["N", "4b", 0.1413, 0.3553, 1.0002], ["N", "4b", 0.2179, 0.8693, 0.9096]], "relaxed_in": "r²SCAN", "starting_structure": "a calculated one from the Alexandria database"}, "ground_state": {"method": "r²SCAN", "program": "dft", "energy_above_hull_meV_per_atom": 22, "magnetic_order": "none"}, "notes_on_the_results": {"notes": ["The bands have a gap of 3.17 eV, against a gap of 3.18 eV without spin–orbit coupling.", "The sums count the calculated bands' states within 1.2 eV of the band edges, with BoltzTraP2's limit on the Fermi function's argument (fd._FD_XMAX) set to 60. For the second set, our script finds the mean squared velocity at each energy in bins of 0.005 meV, on up to eight randomly shifted k-meshes.", "BoltzTraP2 interpolated the bands from 936 k-points that symmetry leaves distinct, and misses further points near the edges by about 1 meV. The crystal's lattice planes lie up to 12.1 Å apart, so each k-point near a band edge was put on a line of 16 across the zone, at right angles to those planes. As a check, the sums were repeated with lines of half as many, and with a Fourier series that is smoother from one line to the next, each time with other random shifts. That changes the given tables of Seebeck coefficients and conductivities by 5% or less, with a coefficient's size taken as at least 86 μV/K and at most 500.", "The values without an axis are for grains of all orientations side by side. It can conduct under 5% as well along a and along c as it does at best, so the coefficient there is of little use.", "The highest power factor is sought among the dopings of 10¹⁷ to 10²¹ per cm³ that give the coefficient the carriers' own sign, and leave the Fermi level within 0.5 eV of the gap. At 900 K it is still rising at one of those limits."]}, "run_times": {"this_property": ["r²SCAN+SOC single point with band energies, 3 runs (24 atoms, 32 k-points): from 42 s (bands at 38 k-points) to 3.5 min (bands at 162 k-points) on 16 vCPUs (Intel Xeon), summing to 5.2 min.", "r²SCAN+SOC single point with band energies, 3 runs (24 atoms, 32 k-points): from 5.7 min (bands at 242 k-points) to 9.8 min (bands at 241 k-points) on 16 vCPUs (Intel Xeon), summing to 21 min.", "BoltzTraP2, band interpolation and Boltzmann transport, 3 runs (24 atoms, 32 bands): from 37 s (500 irreducible k-points) to 50 s (936 irreducible k-points) on 4 vCPUs (AMD EPYC), summing to 2.2 min.", "Together these used 7.2 vCPU-hours."]}}